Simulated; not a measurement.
{"formula": "VCrPd4", "space_group": "P4/mmm", "property": "Bader charges", "method": {"name": "r²SCAN, with Bader's analysis of the density", "program": "our DFT code", "known_error": "In our tests on over 100 crystals, our DFT code's and VASP's mean charges of an element differed by 0.01 e in the median, and by about 0.3 e at most, in perchlorates, where our DFT code's match a calculation with all the electrons."}, "notes": ["Sites are numbered by element in the order of the structure's list, and are given only where an element's atoms differ by 0.05 e or more.", "A Bader charge is not an oxidation state: in a salt it's usually smaller, and in an alloy it also counts how the atoms share the space.", "Our own script averages the atoms' charges, and gives any maximum of the density on a bond between two like atoms of a non-metal or metalloid to those atoms.", "Electrons between the atoms, as in an electride, count as an atom's unless the density has a maximum there.", "The remaining notes are on the crystal's structure and ground state.", "r²SCAN puts the magnetic metals Cr, Fe and Co too low in energy beside many of their compounds, so one that has been made can seem unstable, most of all where that element is among its competing phases.", "r²SCAN can give a metal moments that are too large, or that the real one lacks, and can choose the wrong order."], "structure": {"cell": {"a": 2.747, "c": 11.581}, "sites": [["V", "1a", 0, 0, 0], ["Cr", "1d", 0.5, 0.5, 0.5], ["Pd", "2g", 0, 0, 0.3403], ["Pd", "2h", 0.5, 0.5, 0.1612]], "relaxed_in": "r²SCAN", "starting_structure": "a calculated one from the Alexandria database"}, "values": {"mean_charges_e": {"V": 1.04, "Cr": 0.87, "Pd": -0.48}, "charges_of_unlike_sites_e": {"Pd1": -0.45, "Pd2": -0.51}, "mean_basin_volumes_Å3": {"V": 10.5, "Cr": 10.7, "Pd": 16.5}}, "ground_state": {"method": "r²SCAN", "program": "our DFT code", "energy_above_hull_meV_per_atom": 17, "magnetic_order": "antiferromagnetic"}, "run_times": {"this_property": ["Our DFT code, r²SCAN single point with Bader charges (12 atoms, 486 k-points, spin-polarised): 99 s on 4 vCPUs (Intel Xeon)."]}}